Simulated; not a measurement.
{"formula": "PaSnI6", "space_group": "C2/m", "property": "Mössbauer parameters", "of": {"nucleus": "119Sn"}, "method": {"name": "r²SCAN+rVV10", "program": "dft", "known_error": "In our tests its isomer shifts missed 27 measured ones by 0.12 mm/s on average, and its splittings were typically a quarter off, and too large for tin(II)."}, "notes": ["The parameters are for atoms at rest. Velocities are for the γ ray of 23.87 keV. The splitting has the sign of eQVzz, for the excited level's tabulated quadrupole moment Q of −132 mb (Stone, IAEA, INDC(NDS)-0833, 2021).", "The hyperfine field rests on the calculated magnetic order, leaves out its orbital and dipolar parts, and isn't given as a value. At Sb in Pd₂MnSb it was 15% too large (Phys. Rev. C 13, OSTI 7362589).", "The isomer shift is against CaSnO₃ or SnO₂, from the density at the nucleus by a straight line that is fitted to the measured shifts of 27 sites. How well it ranks similar crystals hasn't been tested.", "Spin–orbit coupling is left out, which can move the gradients at and beside Pa, Sn and I. In our tests it moved some heavy elements' by next to nothing, and Bi's in Bi₂Se₃ by over half.", "The gradients are those of the magnetic state, whose order, uneven filling of the orbitals or slight distortion can give a site a gradient or an asymmetry that the structure's symmetry forbids.", "The remaining notes are on the crystal's structure and ground state.", "Few compounds of Pa have been made, so a missing competing phase is likelier than usual.", "A partly filled 5f shell has several states in r²SCAN, and a calculation can end in one that is up to 0.1 eV per atom above the lowest, with another gap and another ranking of the magnetic orders.", "r²SCAN puts the filled 5f levels of protactinium too high and the empty ones too low, so the real gap may be much wider than r²SCAN's, as it was by 1.5 to 2 eV in our tests of three dioxides.", "With spin–orbit coupling a gap in r²SCAN+rVV10 is usually too narrow, so it needn't be nearer the real one than the gap without.", "r²SCAN+rVV10 can choose the wrong magnetic order, or give one to a crystal that really has none."], "caution": "The crystal's structure or ground state is in some doubt; see the notes after the results.", "structure": {"cell": {"a": 7.63, "b": 12.74, "c": 7.602, "beta": 108.06}, "sites": [["Pa", "2a", 0, 0, 0], ["Sn", "2d", 0, 0.5, 0.5], ["I", "4i", 0.2493, 0, 0.7611], ["I", "8j", 0.2383, 0.1676, 0.2458]], "relaxed_in": "r²SCAN+rVV10", "starting_structure": "a calculated one from the Alexandria database"}, "values": {"sites": {"Sn": {"isomer_shift_mm_per_s": 3.99, "quadrupole_splitting_mm_per_s": -0.52, "Vzz_1e21_V_per_m2": 6.28, "asymmetry": 0.09, "Vzz_axis": "towards a neighbouring I", "contact_hyperfine_field_T": null}}}, "ground_state": {"method": "r²SCAN+rVV10", "program": "dft", "energy_above_hull_meV_per_atom": 11, "magnetic_order": "antiferromagnetic"}, "notes_on_the_results": {"notes": ["At Sn the calculation gives a contact hyperfine field of zero.", "By Löwdin's projections, Sn's valence shell holds 1.95 s and 1.65 p electrons, of which the p orbital along the axis of Vzz holds 0.51 electrons, and the two across it 0.57 each on average. These counts move charge from anions to cations, so they compare only between sites with like neighbours, and to about 0.03 electron. In our tests an imbalance of under 0.2 electron followed the gradient poorly. In a few test crystals an s electron was worth about +3.6 mm/s of shift, and a p electron −0.4.", "The remaining notes are on the crystal's structure and ground state.", "The ground state's moments on protactinium are the spins alone, without the orbital moments that spin–orbit coupling brings. The real moments on protactinium, and their order, may be quite different, or they may vanish.", "The spins lie 7.4 Å or more apart and hardly couple, so they would be paramagnetic at all but the lowest temperatures."]}, "run_times": {"this_property": ["r²SCAN+rVV10 single point with electric field gradients (16 atoms, 60 k-points, spin-polarised): 2.0 min on 16 vCPUs (Intel Xeon).", "r²SCAN+rVV10 single point (16 atoms, 60 k-points, spin-polarised): 2.1 min on 16 vCPUs (Intel Xeon).", "Together these used 66 vCPU-minutes."]}}